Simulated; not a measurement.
{"material": "amorphous Y₀.₈Si₀.₂O₁.₆ on monolayer WS₂", "family": "amorphous insulators on monolayer channels", "design": {"channel": "WS2", "host": "Y", "guest": "Si", "share": 0.2, "nitrogen": 0}, "what": "one cell of amorphous Y₀.₈Si₀.₂O₁.₆", "formula": "Y32O64Si8", "method": "Quenched from the melt with the learned potential PET-MAD, which also gave the vibrations, and relaxed with its cell in r²SCAN (our DFT code). The gap with vibrations is from one snapshot, so its difference from the gap at rest is noisy. A gap is at Γ. It passes over one filled level for every 20 anions, and up to as many empty ones that are spread over fewer than ten atoms. The optical permittivity is from r²SCAN in VASP.", "check_against_measurements": {"summary": "This method failed its check, against 20 barriers for holes by photoemission on MoS₂ and WS₂ of one or more layers. A change of insulator was 1.31 eV off (root mean square), where 0.5 was allowed and predicting no change gives 1.28. The values were 1.0 eV off, and the worst, one each of TiO₂ and ZnO, 2.5 eV. Three changes of channel on silica were 0.95 eV off, against 0.57. Six conduction edges by internal photoemission were from 0.4 eV too low to 1.4 eV too high. These figures are from before hydrogen was tethered to the anions in the melt. The channel's gap, which the barrier for electrons subtracts, is unchecked, as are the density, the permittivity and the bonds.", "properties": {}}, "caveats": ["By our own rule, a cell is partly crystallised if its cations' strongest Bragg peak is over half a perfect crystal's. Glassy ones have 0.15 to 0.4 of it, and some lie between.", "The hybrid's gaps of these glasses can miss those of real films by about 2 eV either way. Silica's is 9.9 eV against a measured 8.9 (Afanas'ev and Stesmans, 2000)."], "quench_ps": 13.8, "partly_crystallised": false, "density_g_cm3": 4.591, "optical_permittivity_zz": 3.505, "gap_ev": {"r2scan": 4.351, "hse06": 5.389, "dielectric_dependent_pbe0": 6.454, "dielectric_dependent_pbe0_with_vibrations": 6.348}, "cations": {"Si": {"anions_around": 4.0, "median_bond_angstrom": 1.627}, "Y": {"anions_around": 6.5, "median_bond_angstrom": 2.323}}, "largest_force_left_ev_angstrom": 0.061, "structure_from_learned_potential": {"lattice_angstrom": [[11.445, 0.0, 0.0], [0.0, 11.445, 0.0], [0.0, 0.0, 11.445]], "sites_fractional": [["Si", 0.2579, 0.9503, 0.1256], ["Y", 0.4809, 0.3255, 0.2611], ["O", 0.3508, 0.2306, 0.3579], ["Y", 0.0175, 0.9755, 0.293], ["O", 0.9889, 0.4007, 0.8999], ["O", 0.3443, 0.4626, 0.3102], ["O", 0.8848, 0.0807, 0.933], ["Y", 0.1848, 0.3259, 0.3881], ["O", 0.5286, 0.6101, 0.3358], ["Y", 0.4156, 0.7329, 0.1954], ["Si", 0.6234, 0.9796, 0.5312], ["O", 0.1867, 0.8833, 0.2308], ["Y", 0.6303, 0.528, 0.5165], ["Y", 0.5482, 0.9063, 0.0135], ["Si", 0.1089, 0.4689, 0.8637], ["Y", 0.0805, 0.7577, 0.1001], ["O", 0.6012, 0.6586, 0.6518], ["O", 0.9042, 0.2697, 0.2087], ["O", 0.3952, 0.3776, 0.0796], ["O", 0.4951, 0.1686, 0.676], ["O", 0.3929, 0.9076, 0.1281], ["Y", 0.1554, 0.9255, 0.6206], ["Y", 0.2843, 0.2256, 0.0022], ["O", 0.7927, 0.325, 0.0001], ["Y", 0.7949, 0.4272, 0.826], ["O", 0.8439, 0.1026, 0.3537], ["O", 0.1582, 0.5005, 0.4987], ["Y", 0.4291, 0.7333, 0.6488], ["Y", 0.0665, 0.2321, 0.7124], ["O", 0.793, 0.4463, 0.6019], ["O", 0.4896, 0.6499, 0.0345], ["O", 0.3124, 0.0209, 0.6443], ["O", 0.5452, 0.9058, 0.6231], ["O", 0.5904, 0.8242, 0.2088], ["Y", 0.6529, 0.1815, 0.9851], ["O", 0.8256, 0.6157, 0.8043], ["Y", 0.7561, 0.2638, 0.5436], ["Y", 0.4653, 0.0085, 0.773], ["O", 0.6996, 0.8888, 0.4509], ["O", 0.6787, 0.0208, 0.0947], ["O", 0.8434, 0.8489, 0.6936], ["O", 0.2301, 0.4324, 0.9302], ["Y", 0.9258, 0.51, 0.4886], ["Y", 0.0711, 0.9878, 0.9056], ["O", 0.4179, 0.3633, 0.7673], ["O", 0.6142, 0.2536, 0.152], ["O", 0.2268, 0.2678, 0.5728], ["Y", 0.2696, 0.7367, 0.8889], ["O", 0.9908, 0.6705, 0.5762], ["O", 0.3155, 0.6807, 0.3504], ["O", 0.5796, 0.354, 0.5969], ["O", 0.3504, 0.5998, 0.7736], ["O", 0.1458, 0.3034, 0.1082], ["Y", 0.7511, 0.3867, 0.1867], ["O", 0.042, 0.8821, 0.4617], ["Y", 0.9783, 0.2497, 0.0253], ["Y", 0.2816, 0.456, 0.6411], ["O", 0.0276, 0.5671, 0.0982], ["O", 0.6271, 0.5315, 0.9072], ["O", 0.0654, 0.1625, 0.3443], ["Y", 0.4315, 0.4863, 0.9153], ["O", 0.2468, 0.0871, 0.1186], ["O", 0.1085, 0.6104, 0.8694], ["Y", 0.8349, 0.919, 0.0409], ["O", 0.0895, 0.4635, 0.2865], ["O", 0.0244, 0.0422, 0.7127], ["O", 0.4161, 0.5518, 0.5236], ["O", 0.4703, 0.095, 0.9456], ["O", 0.9201, 0.3104, 0.4407], ["Si", 0.3986, 0.5719, 0.3844], ["Y", 0.7202, 0.6977, 0.2746], ["Y", 0.6952, 0.7571, 0.7799], ["Y", 0.2185, 0.4744, 0.1296], ["O", 0.1285, 0.1783, 0.8894], ["O", 0.5483, 0.0552, 0.4346], ["O", 0.0044, 0.9747, 0.1059], ["O", 0.7784, 0.6456, 0.4505], ["O", 0.692, 0.5716, 0.128], ["O", 0.8677, 0.5236, 0.2794], ["O", 0.118, 0.425, 0.7286], ["O", 0.2072, 0.8886, 0.0043], ["O", 0.6356, 0.2928, 0.8161], ["Y", 0.6816, 0.9928, 0.2834], ["Si", 0.6303, 0.6258, 0.0135], ["Si", 0.9969, 0.5563, 0.2346], ["Y", 0.9803, 0.7147, 0.7751], ["O", 0.8333, 0.8643, 0.2441], ["O", 0.0264, 0.688, 0.2868], ["O", 0.2573, 0.6661, 0.0786], ["O", 0.1406, 0.841, 0.7877], ["O", 0.7132, 0.0722, 0.5936], ["O", 0.667, 0.9615, 0.8506], ["Y", 0.8266, 0.0447, 0.7486], ["Si", 0.5338, 0.2974, 0.718], ["O", 0.8719, 0.2371, 0.7015], ["O", 0.6474, 0.3808, 0.3617], ["Si", 0.9326, 0.214, 0.3355], ["Y", 0.8685, 0.8071, 0.5096], ["Y", 0.1479, 0.6914, 0.4486], ["Y", 0.3828, 0.1459, 0.5233], ["O", 0.4368, 0.8272, 0.8353], ["O", 0.6854, 0.7551, 0.9817], ["O", 0.258, 0.7702, 0.5756], ["O", 0.9615, 0.8129, 0.9462]]}, "structure_after_r2scan": {"lattice_angstrom": [[11.394, -0.054, -0.278], [-0.054, 11.146, -0.216], [-0.278, -0.216, 11.672]], "sites_fractional": [["Si", 0.2604, 0.9519, 0.1186], ["Y", 0.4792, 0.3168, 0.2695], ["O", 0.338, 0.2478, 0.3711], ["Y", 0.0283, 0.9381, 0.284], ["O", 0.9926, 0.39, 0.8951], ["O", 0.3713, 0.4817, 0.2911], ["O", 0.8844, 0.0815, 0.9385], ["Y", 0.162, 0.3216, 0.3928], ["O", 0.5426, 0.6333, 0.359], ["Y", 0.4068, 0.7435, 0.1985], ["Si", 0.6127, 0.9794, 0.5171], ["O", 0.2095, 0.8757, 0.2221], ["Y", 0.6412, 0.5337, 0.5213], ["Y", 0.5448, 0.8962, 0.0032], ["Si", 0.1108, 0.4675, 0.8697], ["Y", 0.0781, 0.7422, 0.0687], ["O", 0.6046, 0.6628, 0.6593], ["O", 0.9015, 0.2588, 0.212], ["O", 0.404, 0.3707, 0.0792], ["O", 0.4901, 0.1718, 0.6549], ["O", 0.3939, 0.9063, 0.1052], ["Y", 0.1493, 0.9182, 0.6271], ["Y", 0.2871, 0.2186, 0.0025], ["O", 0.7897, 0.3297, 0.0105], ["Y", 0.7954, 0.4109, 0.8302], ["O", 0.8108, 0.1319, 0.3749], ["O", 0.1507, 0.4956, 0.5042], ["Y", 0.4301, 0.7332, 0.6495], ["Y", 0.0618, 0.2316, 0.7182], ["O", 0.8067, 0.4465, 0.5857], ["O", 0.4905, 0.6616, 0.0308], ["O", 0.3024, 0.0236, 0.6525], ["O", 0.5254, 0.9112, 0.5998], ["O", 0.5832, 0.8334, 0.2076], ["Y", 0.6448, 0.1816, 0.9925], ["O", 0.8304, 0.5976, 0.8001], ["Y", 0.7583, 0.2612, 0.5329], ["Y", 0.4698, 0.0173, 0.7657], ["O", 0.6917, 0.889, 0.4379], ["O", 0.6766, 0.0181, 0.0868], ["O", 0.8411, 0.8445, 0.6987], ["O", 0.2318, 0.4255, 0.936], ["Y", 0.9327, 0.514, 0.4849], ["Y", 0.0596, 0.9824, 0.8999], ["O", 0.4261, 0.365, 0.7642], ["O", 0.617, 0.2397, 0.1683], ["O", 0.2132, 0.2611, 0.573], ["Y", 0.2782, 0.7412, 0.8885], ["O", 0.998, 0.6817, 0.575], ["O", 0.3237, 0.694, 0.36], ["O", 0.6018, 0.3632, 0.6148], ["O", 0.3481, 0.5976, 0.7757], ["O", 0.1479, 0.3037, 0.1171], ["Y", 0.7507, 0.3875, 0.1965], ["O", 0.0464, 0.8777, 0.4612], ["Y", 0.9783, 0.2531, 0.0323], ["Y", 0.28, 0.4533, 0.6395], ["O", 0.0216, 0.5513, 0.0955], ["O", 0.6273, 0.5261, 0.9171], ["O", 0.0498, 0.1331, 0.3407], ["Y", 0.429, 0.4836, 0.9181], ["O", 0.2582, 0.0927, 0.1293], ["O", 0.1061, 0.6132, 0.8891], ["Y", 0.834, 0.9174, 0.0433], ["O", 0.1134, 0.4978, 0.2924], ["O", 0.0119, 0.0377, 0.7117], ["O", 0.4172, 0.5473, 0.5209], ["O", 0.4617, 0.1023, 0.9394], ["O", 0.9482, 0.3123, 0.4374], ["Si", 0.412, 0.5845, 0.3874], ["Y", 0.7118, 0.7154, 0.2872], ["Y", 0.7093, 0.7468, 0.7925], ["Y", 0.2313, 0.4737, 0.1359], ["O", 0.1263, 0.1725, 0.8928], ["O", 0.5396, 0.0616, 0.4232], ["O", 0.0124, 0.9515, 0.101], ["O", 0.7856, 0.6538, 0.4532], ["O", 0.6849, 0.5757, 0.1415], ["O", 0.8826, 0.5244, 0.2835], ["O", 0.1199, 0.4334, 0.7337], ["O", 0.2016, 0.8925, 0.9972], ["O", 0.6362, 0.2696, 0.8179], ["Y", 0.6722, 0.0103, 0.2745], ["Si", 0.6306, 0.6258, 0.0224], ["Si", 0.0036, 0.5667, 0.2306], ["Y", 0.9837, 0.7012, 0.7657], ["O", 0.8298, 0.8834, 0.2443], ["O", 0.0277, 0.7116, 0.2612], ["O", 0.2623, 0.6626, 0.0736], ["O", 0.1383, 0.8326, 0.7879], ["O", 0.7073, 0.0676, 0.5913], ["O", 0.6613, 0.9608, 0.8462], ["Y", 0.8139, 0.049, 0.7529], ["Si", 0.5395, 0.2961, 0.715], ["O", 0.8663, 0.2419, 0.7061], ["O", 0.6477, 0.3826, 0.3684], ["Si", 0.9263, 0.2045, 0.3379], ["Y", 0.8676, 0.821, 0.5187], ["Y", 0.1512, 0.6862, 0.4412], ["Y", 0.3648, 0.133, 0.516], ["O", 0.4376, 0.8332, 0.8284], ["O", 0.6939, 0.7531, 0.9903], ["O", 0.2549, 0.7626, 0.5794], ["O", 0.9446, 0.8087, 0.928]]}, "run_times": ["r²SCAN and HSE06 on the channel in our DFT code, 2 runs (3 to 12 atoms): 22 to 28 s each on 16 vCPUs (AMD EPYC, Intel Xeon).", "melt, quench and vibrations of the glass with PET-MAD, 6 runs (104 atoms): 2,905 to 3,006 s each on 4 vCPUs (AMD EPYC).", "r²SCAN relaxation of the glass in our DFT code, 6 runs (104 atoms): 149 to 583 s each on 16 vCPUs (AMD EPYC, Intel Xeon).", "levels of the glass in our DFT code, once with HSE06 and twice with dielectric-dependent PBE0, 6 runs (104 atoms): 224 to 432 s each on 16 vCPUs (AMD EPYC, Intel Xeon).", "melt and quench of the film with PET-MAD, 16 runs (129 atoms): 1,151 to 1,477 s each on 4 vCPUs (AMD EPYC, Intel Xeon).", "relaxation of the sheet on the film with PET-MAD and D3, 16 runs (165 atoms): 363 to 841 s each on 4 vCPUs (AMD EPYC).", "r²SCAN+rVV10 relaxation of the stack in our DFT code, 16 runs (165 atoms): 59 to 158 s each on 16 vCPUs (AMD EPYC, Intel Xeon)."]}